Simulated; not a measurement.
{"material": "amorphous Al₃O₃N", "defect": "O vacancy", "method": "These results are calculated by density functional theory, in the hybrid HSE06 unless a key names another functional. The film is modelled by 6 periodic cells, with no surface, which were chosen from 12 for a low energy and a wide gap. First the learned potential PET-MAD-S 1.6 quenched them from the melt at about 60 K/ps, with springs to keep hot anions from pairing. r²SCAN then aged each by keeping whichever of over 100 local disturbances lowered it, and r²SCAN+rVV10 relaxed it to zero stress. Plain r²SCAN then relaxed its atoms once more. Each site is a random O atom of a cell. The film only relaxes about the defect, and isn't melted or annealed with it. The search can move the defect by a bond or more, and to another place at each charge. Our plane-wave PAW DFT code relaxed each charge at fixed volume and spin, first in r²SCAN (500 eV) from distorted starts and from the neighbouring charges' structures, and then in HSE06 (450 eV) from the best of those, at the k-point (¼, ¼, ¼), with Γ too for the band edges. Spin–orbit coupling and zero-point motion are left out. Charged cells have Kumagai and Oba's correction, and vertical levels that of Gake et al., both in our own code, with the film's dielectric constants from perturbation theory in r²SCAN, at Γ in one to three of its cells. A carrier that is trapped away from the defect gets a point charge of its own, even in a neutral cell. With a distant carrier the correction is rough, and can be off by more than the error stated below.", "known_error": "In our tests, mostly on vacancies, H and main-group guests in oxides and nitrides, a site's thermodynamic level in HSE06 moved by 0.05 eV in VASP at the same structures (root mean square), by 0.2 in a cell four times as large, and by 0.2 with 60% more starts, which moved a mean of six sites by 0.1. Most hardly moved, and a few by 1 eV or more. Those starts moved HSE06's vertical levels by 0.4 eV, and formation energies in both HSE06 and r²SCAN by 0.2, apart from two sites in Si₃N₄. Where we compared them, HSE06's gaps of such cells lay from about 1.5 eV under measured ones (SiO₂ and AlN) to about 1 over (Nb₂O₅), so whether a level near an edge is in a real film's gap isn't settled.", "check_against_measurements": "We found no measured level of an identified defect in an amorphous nitride. In HSE06, eleven vertical levels in amorphous oxides were 0.9 eV from measured absorption, photoemission and detrapping energies (root mean square), which misses our bar of 0.6, though an absorption also has the attraction that these leave out. The error in a change was 1.2 eV, against 2.1 for predicting none. HSE06's thermodynamic levels in two silicate glasses failed against redox potentials in melts: under 80% of pairs were in order, and changes were worse than predicting none. A melt compensates each charge and these cells don't, and the errors follow the defect's charge, by about 1 eV for each unit.", "definitions": "A level is the Fermi level at which two relaxed charges are equal in energy, whatever barrier lies between them. A vertical level keeps the atoms of its first charge, and has no attraction between electron and hole. Each method's edges are its own highest filled and lowest empty levels of the same cell with nothing added. They can be tail states, and they and the film's own traps can lie on the miscoordinated atoms that a fast quench leaves. U is the level at which a charge gains an electron less that at which it loses one. It is given only at sites where every carrier is on or beside the defect, so its mean needn't be the difference of the mean levels. A carrier counts as spread if under about half of it lies in a sphere of 15 atoms' volume. So small a cell can't hold a shallow, hydrogen-like state. A state with no unpaired electron is spin-restricted. Each method has its own state of each charge, which is the lowest that it found, except that one with a spread carrier has to be 0.7 eV lower to count, and one with a carrier trapped elsewhere 0.5 eV. Charges that weren't tried can be lower, as the film itself can trap further carriers. A bond is any contact within 0.45 Å of the covalent radii's sum that no third atom bridges at over 80°. But two cations, or two anions, that have two N or O neighbours in common count as bonded only if they share a filled orbital near the gap. Formation energies have the Fermi level at the method's own valence edge, and exchange atoms with O₂ molecules. They leave out what the glass itself gained, where undoing the defect shows a gain. That as first relaxed is of the vacancy where it was made, with no search. An atom's spin or share is that in its Voronoi cell. Where a state lists contacts between the film's cations, two that have an N or O neighbour in common appear only if they share a filled orbital near the gap. A real bond can be missing from that list.", "charges_tried": ["+2", "+1", "0", "−1", "−2"], "site": "5 of 6", "place_angstrom": [6.73, 0.32, 3.23], "bonds_of_the_O_that_was_there_in_r2scan": "Al at 1.71, Al at 1.75 Å", "the_host_cells_atoms_by_number_of_bonds_in_r2scan": {"Al": {"4": 36, "5": 11, "6": 1}, "N": {"3": 1, "4": 15}, "O": {"2": 4, "3": 42, "4": 2}}, "structure_before_relaxing_made_from_the_r2scan_host": {"lattice_angstrom": [[10.747, 0.063, -0.013], [0.063, 10.607, -0.083], [-0.013, -0.084, 10.771]], "positions_angstrom": {"Al1": [4.97, 9.15, 8.51], "Al2": [7.06, 2.81, 0.68], "Al3": [4.66, 8.44, 1.82], "Al4": [0.0, 4.82, 3.97], "Al5": [1.04, 0.52, 3.96], "Al6": [10.38, 3.43, 6.96], "Al7": [1.44, 8.41, 1.84], "Al8": [4.09, 1.99, 5.47], "Al9": [0.85, 1.63, 9.69], "Al10": [5.42, 4.84, 6.06], "Al11": [10.29, 10.41, 0.1], "Al12": [6.52, 3.32, 3.67], "Al13": [8.09, 8.86, 5.52], "Al14": [4.03, 7.39, 6.82], "Al15": [5.73, 10.06, 4.16], "Al16": [8.5, 2.11, 8.92], "Al17": [7.48, 10.3, 1.66], "Al18": [2.21, 3.86, 5.64], "Al19": [1.38, 2.98, 1.75], "Al20": [2.85, 3.93, 10.62], "Al21": [6.45, 6.98, 9.17], "Al22": [5.55, 5.58, 1.44], "Al23": [3.93, 1.57, 8.52], "Al24": [3.11, 9.58, 5.5], "Al25": [1.36, 7.62, 8.22], "Al26": [2.93, 4.55, 7.99], "Al27": [8.13, 5.8, 4.82], "Al28": [8.09, 5.38, 10.43], "Al29": [6.74, 0.98, 6.61], "Al30": [8.04, 4.92, 7.69], "Al31": [2.77, 5.56, 2.85], "Al32": [5.24, 0.34, 0.28], "Al33": [8.39, 7.1, 2.32], "Al34": [9.85, 7.68, 10.35], "Al35": [8.19, 9.63, 8.49], "Al36": [1.31, 1.1, 6.67], "Al37": [2.24, 10.04, 9.14], "Al38": [3.59, 6.93, 9.96], "Al39": [9.07, 2.25, 4.69], "Al40": [5.78, 6.73, 4.04], "Al41": [5.72, 4.04, 9.25], "Al42": [9.47, 7.08, 7.56], "Al43": [1.74, 6.68, 5.58], "Al44": [10.71, 9.27, 6.23], "Al45": [2.51, 0.35, 1.35], "Al46": [9.08, 4.17, 2.27], "Al47": [4.35, 2.81, 2.24], "Al48": [9.7, 10.02, 3.06], "N49": [9.24, 5.75, 3.33], "N50": [5.91, 3.66, 1.81], "N51": [2.95, 3.99, 1.75], "N52": [4.0, 3.32, 9.25], "N53": [6.61, 4.83, 4.68], "N54": [4.24, -0.02, 9.52], "N55": [9.12, 3.63, 8.21], "N56": [8.16, 6.39, 8.83], "N57": [1.42, 10.25, 5.49], "N58": [4.75, 7.25, 8.58], "N59": [3.85, 3.96, 6.37], "N60": [9.0, 8.8, 7.11], "N61": [6.22, 5.45, 10.39], "N62": [1.72, 5.2, 4.48], "N63": [1.32, 0.25, -0.03], "N64": [2.1, 1.23, 8.31], "O65": [7.52, 2.08, 5.53], "O66": [9.13, 9.28, 9.92], "O67": [1.01, 9.34, 7.9], "O68": [10.09, 1.07, 3.94], "O69": [2.93, 7.86, 5.21], "O70": [4.04, 9.2, 6.99], "O71": [0.74, 9.66, 2.88], "O72": [10.42, 1.7, 6.7], "O73": [3.06, 9.29, 1.68], "O74": [5.86, 9.45, 1.0], "O75": [5.13, 6.57, 5.79], "O76": [7.7, 0.71, 8.09], "O77": [1.78, 1.45, 2.58], "O78": [8.43, 8.83, 2.4], "O79": [6.71, 9.99, 5.69], "O80": [4.35, 7.02, 0.79], "O81": [6.93, 2.8, 9.66], "O82": [8.91, 5.81, 6.4], "O83": [6.84, 1.05, 0.6], "O84": [5.02, 1.48, 6.99], "O85": [0.05, 3.76, 2.51], "O86": [1.3, 4.02, 7.21], "O87": [2.51, 6.42, 7.27], "O88": [9.2, 0.27, 1.57], "O89": [2.66, 5.43, 9.67], "O90": [10.09, 3.72, 5.17], "O91": [0.35, 7.38, 6.38], "O92": [10.68, 6.99, 8.93], "O93": [6.71, 6.59, 2.32], "O94": [8.23, 2.95, 3.2], "O95": [8.49, 3.98, 0.65], "O96": [4.47, 5.87, 3.07], "O97": [2.22, 2.11, 5.33], "O98": [5.18, 8.48, 3.53], "O99": [2.46, 8.22, 9.53], "O100": [0.21, 8.56, 0.61], "O101": [9.58, 9.32, 4.72], "O102": [4.84, 2.6, 3.97], "O103": [6.29, 4.57, 7.62], "O104": [1.75, 6.79, 2.25], "O105": [9.85, 1.3, 9.79], "O106": [1.32, 3.09, -0.06], "O107": [6.67, 8.85, 8.88], "O108": [7.43, 7.43, 4.73], "O109": [4.07, 1.28, 1.29], "O110": [8.97, 6.67, 0.65], "O111": [4.11, 0.18, 4.8]}}, "gap_in_hse06_ev": 4.52, "gap_in_r2scan_ev": 3.7, "levels": [{"charges": "+2/+1", "above_valence_edge_in_hse06_ev": 4.05, "below_conduction_edge_in_hse06_ev": 0.47, "above_valence_edge_in_r2scan_ev": 3.31}, {"charges": "+1/0", "above_valence_edge_in_hse06_ev": 2.58, "below_conduction_edge_in_hse06_ev": 1.94, "above_valence_edge_in_r2scan_ev": 2.07}, {"charges": "0/−1", "above_valence_edge_in_hse06_ev": 4.8, "below_conduction_edge_in_hse06_ev": -0.28, "above_valence_edge_in_r2scan_ev": 4.11, "notes_on_hse06": ["Here it lies above the conduction edge, so charge −1 is at best metastable.", "Here a carrier lies mainly on the film's atoms beyond the defect's first neighbours at charge −1, in a trap that the film has anyway or that the defect made, or the defect has moved."]}, {"charges": "−1/−2", "above_valence_edge_in_hse06_ev": 4.8, "below_conduction_edge_in_hse06_ev": -0.28, "above_valence_edge_in_r2scan_ev": 4.23, "notes_on_hse06": ["Here it lies above the conduction edge, so charge −2 is at best metastable.", "Here a carrier lies mainly on the film's atoms beyond the defect's first neighbours at charge −1 and −2, in a trap that the film has anyway or that the defect made, or the defect has moved."]}, {"charges": "+2/0", "above_valence_edge_in_hse06_ev": 3.32, "below_conduction_edge_in_hse06_ev": 1.2, "above_valence_edge_in_r2scan_ev": 2.69}], "vertical_levels": [{"from_charge": "+1", "to_charge": "+2", "above_valence_edge_in_hse06_ev": 0.93, "below_conduction_edge_in_hse06_ev": 3.59}, {"from_charge": "+1", "to_charge": "0", "above_valence_edge_in_hse06_ev": 4.49, "below_conduction_edge_in_hse06_ev": 0.03}, {"from_charge": "0", "to_charge": "+1", "above_valence_edge_in_hse06_ev": 0.97, "below_conduction_edge_in_hse06_ev": 3.55}], "u_by_charge_in_hse06_ev": {"+1": -1.47}, "neutral_formation_energy_as_first_relaxed_in_hse06_ev": 5.8, "neutral_formation_energy_as_first_relaxed_in_r2scan_ev": 6.12, "states_in_hse06": [{"charge": "+2", "unpaired_electrons": 0, "lowest_of_the_charges_tried_at_fermi_levels": "below 3.32 eV", "formation_energy_in_hse06_ev": -0.84, "formation_energy_in_r2scan_ev": 0.74, "correction_included_in_hse06_ev": 0.5, "O_atoms_that_moved_over_1.2_angstrom_and_may_have_moved_the_defect": 1, "unpaired_electrons_tried_in_either_method": [0], "starts": {"HSE06": 1, "r²SCAN": 10}, "largest_force_ev_per_angstrom": 0.009, "relaxed_positions_of_atoms_that_moved_over_0.15_angstrom": {"Al6": [10.29, 3.62, 6.94], "Al7": [1.48, 8.43, 1.69], "Al12": [6.59, 3.24, 3.79], "Al13": [7.97, 8.89, 5.42], "Al15": [5.1, 9.55, 4.98], "Al17": [7.78, 10.03, 0.97], "Al24": [2.71, 9.58, 6.06], "Al25": [1.65, 7.5, 8.5], "Al34": [9.71, 7.69, 10.29], "Al36": [1.1, 1.24, 6.64], "Al37": [2.5, 9.99, 9.29], "Al38": [3.67, 6.9, 10.13], "Al44": [10.5, 9.19, 5.86], "Al48": [9.72, 10.07, 2.91], "N57": [1.12, 10.3, 5.59], "N60": [9.0, 8.91, 7.01], "O65": [7.48, 2.14, 5.38], "O66": [8.85, 9.38, 10.07], "O67": [2.19, 9.05, 7.76], "O69": [2.88, 7.95, 5.41], "O70": [4.61, 9.1, 6.7], "O72": [10.21, 1.89, 6.54], "O75": [5.01, 6.46, 5.8], "O78": [8.4, 8.89, 2.21], "O79": [6.71, 10.13, 5.47], "O80": [4.46, 7.0, 0.9], "O88": [9.28, 0.33, 1.45], "O90": [10.07, 3.88, 5.14], "O91": [0.24, 7.42, 6.2], "O92": [10.72, 7.3, 8.84], "O97": [2.06, 2.12, 5.27], "O99": [2.43, 8.14, 9.98], "O101": [9.4, 9.26, 4.48], "O102": [4.87, 2.43, 3.99], "O105": [9.92, 1.23, 9.65], "O111": [3.71, 0.11, 5.08]}}, {"charge": "+1", "unpaired_electrons": 1, "carriers": "on or beside the defect", "formation_energy_in_hse06_ev": 3.22, "formation_energy_in_r2scan_ev": 4.05, "correction_included_in_hse06_ev": 0.14, "atoms_with_most_spin": [{"atom": "Al15", "spin": 0.57, "from_where_the_vacancy_was_made_angstrom": 1.7, "bonds": "O at 1.77, O at 1.79, O at 1.82 Å"}], "unpaired_electrons_tried_in_either_method": [1], "starts": {"HSE06": 1, "r²SCAN": 16}, "largest_force_ev_per_angstrom": 0.05, "relaxed_positions_of_atoms_that_moved_over_0.15_angstrom": {"Al17": [7.76, 10.02, 1.07], "O66": [8.83, 9.31, 10.15]}}, {"charge": "0", "unpaired_electrons": 0, "carriers": "on or beside the defect", "lowest_of_the_charges_tried_at_fermi_levels": "above 3.32 eV", "formation_energy_in_hse06_ev": 5.8, "formation_energy_in_r2scan_ev": 6.12, "shortest_new_or_shortened_unbridged_contacts_between_the_films_cations": ["Al15–Al17 at 2.71 Å"], "unpaired_electrons_tried_in_either_method": [0, 2], "starts": {"HSE06": 1, "r²SCAN": 29}, "largest_force_ev_per_angstrom": 0.034, "relaxed_positions_of_atoms_that_moved_over_0.15_angstrom": {"Al15": [5.83, 10.11, 4.0], "Al17": [7.39, 10.3, 1.8], "O83": [6.77, 1.08, 0.76]}}, {"charge": "−1", "unpaired_electrons": 1, "carriers": "some trapped elsewhere in the film", "formation_energy_in_hse06_ev": 10.6, "formation_energy_in_r2scan_ev": 10.22, "correction_included_in_hse06_ev": 0.24, "shortest_new_or_shortened_unbridged_contacts_between_the_films_cations": ["Al15–Al17 at 2.71 Å"], "atoms_with_most_spin": [{"atom": "Al43", "spin": 0.28, "from_where_the_vacancy_was_made_angstrom": 7.2, "bonds": "O at 1.76, O at 1.80, N at 1.92, O at 2.03 Å"}, {"atom": "Al4", "spin": 0.26, "from_where_the_vacancy_was_made_angstrom": 6.3, "bonds": "N at 1.87, O at 1.88, N at 1.89, O at 1.89 Å"}, {"atom": "N62", "spin": 0.13, "from_where_the_vacancy_was_made_angstrom": 6.9, "bonds": "Al at 1.79, Al at 1.87, Al at 1.88, Al at 1.92 Å"}], "other_minima": [{"uncorrected_energy_over_this_in_hse06_ev": 0.11, "unpaired_electrons": 1}, {"uncorrected_energy_over_this_in_hse06_ev": 0.64, "unpaired_electrons": 1, "carriers": "on or beside the defect"}], "unpaired_electrons_tried_in_either_method": [1], "starts": {"HSE06": 4, "r²SCAN": 20}, "largest_force_ev_per_angstrom": 0.024, "relaxed_positions_of_atoms_that_moved_over_0.15_angstrom": {"Al4": [0.04, 5.0, 4.01], "Al15": [5.8, 10.1, 4.0], "Al17": [7.39, 10.3, 1.81], "Al43": [1.56, 6.64, 5.45], "N62": [1.87, 5.07, 4.4], "O83": [6.77, 1.07, 0.75], "O91": [0.36, 7.45, 6.54]}}, {"charge": "−2", "unpaired_electrons": 0, "carriers": "some trapped elsewhere in the film", "formation_energy_in_hse06_ev": 15.4, "formation_energy_in_r2scan_ev": 14.45, "correction_included_in_hse06_ev": 0.84, "shortest_new_or_shortened_unbridged_contacts_between_the_films_cations": ["Al4–Al43 at 2.44 Å", "Al15–Al17 at 2.72 Å"], "trapped_pairs": [{"what": "a pair of electrons", "mainly_on": [{"atom": "Al43", "share": 0.33, "from_where_the_vacancy_was_made_angstrom": 6.8, "bonds": "O at 1.79, O at 1.86, N at 2.03, Al at 2.44 Å"}, {"atom": "Al4", "share": 0.17, "from_where_the_vacancy_was_made_angstrom": 6.3, "bonds": "N at 1.89, N at 1.90, O at 1.92, O at 1.96, Al at 2.44 Å"}, {"atom": "N62", "share": 0.11, "from_where_the_vacancy_was_made_angstrom": 6.9, "bonds": "Al at 1.77, Al at 1.85, Al at 1.89, Al at 2.03 Å"}]}], "unpaired_electrons_tried_in_either_method": [0], "starts": {"HSE06": 1, "r²SCAN": 19}, "largest_force_ev_per_angstrom": 0.017, "relaxed_positions_of_atoms_that_moved_over_0.15_angstrom": {"Al4": [0.01, 5.12, 3.92], "Al14": [3.88, 7.32, 6.76], "Al17": [7.38, 10.3, 1.83], "Al43": [1.27, 6.9, 5.01], "N49": [9.06, 5.68, 3.22], "N62": [1.86, 5.07, 4.34], "O69": [2.79, 7.83, 5.24], "O83": [6.77, 1.07, 0.75], "O87": [2.52, 6.37, 7.42], "O91": [0.38, 7.44, 6.55], "O104": [1.89, 6.77, 2.1]}}]}